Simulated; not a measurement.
{"formula": "SrPt4As6", "space_group": "C2/c", "property": "electronic permittivity and Born charges", "method": {"name": "HSE06 perturbation theory, with the ions held, on the structure from r²SCAN", "program": "dft", "known_error": "In our tests of HSE06 on 19 crystals without moments, the electronic permittivity was typically 2% from the measured one, and at worst 35% too low."}, "notes": ["The structure's stability wasn't tested in HSE06.", "The values leave out spin–orbit coupling."], "caution": "Some of these results are doubtful; see the notes after them.", "structure": {"cell": {"a": 8.641, "b": 8.371, "c": 12.042, "beta": 90.9}, "sites": [["Sr", "4e", 0, 0.0941, 0.25], ["Pt", "4a", 0, 0, 0], ["Pt", "4b", 0, 0.5, 0], ["Pt", "8f", 0.2158, 0.2099, 0.7503], ["As", "8f", 0.1157, 0.4809, 0.6918], ["As", "8f", 0.1313, 0.2462, 0.9454], ["As", "8f", 0.2484, 0.3709, 0.4436]], "relaxed_in": "r²SCAN", "starting_structure": "a calculated one from the Materials Project"}, "values": {"electronic_permittivity": null, "refractive_index": null, "principal_refractive_indices": null, "birefringence": null, "reflectance_below_the_gap": null, "electronic_polarisability_Å3_per_formula_unit": null, "electronic_permittivity_tensor": null, "born_charges_e": null}, "ground_state": {"method": "r²SCAN", "program": "dft", "energy_above_hull_meV_per_atom": 0, "magnetic_order": "none"}, "notes_on_the_results": {"notes": ["The numbers that follow are only as calculated, and are too unsure to count as results. The response to a field didn't converge with the k-points of our usual mesh, and no finer one was run.", "Electronic permittivity ε∞, with the ions held: 16.70 along b, and from 15.39 to 15.94 in the plane of a and c, with a mean of 16.01. Well below the gap and above the vibrations, the mean gives a refractive index of 4.002, and the birefringence is 0.163.", "Born charges in e, as means over directions, with their range over an element's sites: Sr +2.97, Pt −3.26 to −2.70, As +1.37 to +1.48.", "Where the gap without exact exchange is narrow or closed, as it is here, HSE06's electronic permittivity can be far off.", "The remaining notes are on the crystal's structure and ground state.", "The ground state's band edges weren't searched for again with spin–orbit coupling, so its gap with that may be too wide.", "In r²SCAN, a gap as narrow as this crystal's is often half the real one, or less."]}, "run_times": {"this_property": ["HSE06 single point (22 atoms, 18 k-points): 53 s on 16 vCPUs (Intel Xeon).", "HSE06 DFPT permittivity and Born charges with their ground state (22 atoms, 18 k-points): 40 min on 32 vCPUs (Intel Xeon).", "Together these used 21 vCPU-hours."]}}